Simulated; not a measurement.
{"formula": "CuSCN", "space_group": "R3m", "property": "vacancy", "of": {"defect": "C vacancy", "charge": 0}, "method": {"name": "r²SCAN supercell, relaxed in a fixed cell", "program": "dft", "known_error": "In 25 pure metals the vacancy's energy was 0.3 eV from the measured one on average and up to 1.1 eV off, and five vacancies other than O's in compounds with a gap were 0.2 to 1.1 eV too low; no alloy or metallic compound was checked, and of magnetic compounds only two oxides, whose O vacancies were 0.3 and 0.9 eV too high."}, "notes": ["It is in a supercell of 64 atoms that repeats every 10.3 Å.", "Only the neutral defect was calculated, though in a crystal with a gap a charged one may cost less.", "The remaining notes are on the crystal's structure and ground state.", "r²SCAN puts Cu's and Ag's filled d levels too high, so such a compound's gap is typically 0.6 to 1.1 eV too narrow, and can close."], "caution": "Some of these results are doubtful; see the notes after them.", "values": {"formation_energy_with_its_atom_put_in_its_element_eV": 1.86, "the_same_with_no_atom_moved_eV": 4.15, "element_as": "graphite (space group P6_3/mmc)", "change_of_net_moment_muB": 2.0}, "structure": {"cell": {"a": 3.788, "c": 16.377}, "sites": [["Cu", "3a", 0, 0, 0], ["C", "3a", 0, 0, 0.1862], ["N", "3a", 0, 0, 0.115], ["S", "3a", 0, 0, 0.2876]], "relaxed_in": "r²SCAN", "starting_structure": "a calculated one from the Materials Project"}, "ground_state": {"method": "r²SCAN", "program": "dft", "energy_above_hull_meV_per_atom": 286, "magnetic_order": "none"}, "notes_on_the_results": {"notes": ["Relaxing moves the nearest atom, N, by 0.54 Å inwards. The distances that shorten by 0.4 Å or more, to under 3.6 Å, are 1 N–S from 2.83 to 1.59 Å, 3 Cu–Cu from 3.79 to 3.28 Å, 1 Cu–S from 4.71 to 3.45 Å and 3 Cu–N from 4.19 to 3.45 Å. One further S atom moves by 0.7 Å.", "The crystal's gap in r²SCAN is 2.39 eV, and the vacancy leaves 2.0 empty states in it, about 0.9 eV above the valence band. Further empty levels lie down to about 0.2 eV under the conduction band.", "A learned potential (PET-OMat) gave DFT its first guess, and found no other low minimum by pushing the atoms around this vacancy. From the undistorted crystal, DFT reached the same energy.", "The crystal lies above a mixture that has elemental C, so C's chemical potential in it may be above the element's, which would raise the energy by as much."]}, "run_times": {"this_property": ["The learned potential PET-OMat, relaxations of a supercell with a vacancy (63 atoms, 1 defect position): 75 s on 16 vCPUs (Intel Xeon).", "r²SCAN relaxation in a fixed cell, 5 runs (2×2×2 k-mesh): from 20 s (63 atoms, 5 steps) to 38 s (63 atoms, spin-polarised, 6 steps) on 16 vCPUs (AMD EPYC), summing to 2.4 min.", "r²SCAN single point, 6 runs (63 atoms, spin-polarised): from 19 s (2×2×2 k-mesh) to 43 s (3×3×3 k-mesh) on 16 vCPUs (AMD EPYC), summing to 3.1 min.", "r²SCAN single point, 2 runs (4 atoms): 4 s (128 k-points) and 6 s (432 k-points) on 4 vCPUs (Intel Xeon).", "Together these used 1.8 vCPU-hours.", "Its runs, timed or not, include those on the perfect crystal, but not any shared ones behind its element's energy."]}}